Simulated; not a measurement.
{"formula": "KZnMnCl5", "space_group": "C2/c", "property": "effective masses", "method": {"name": "r²SCAN+U+rVV10 without spin–orbit coupling or phonons, as the bare bands' conductivity masses, averaged over each edge's carriers at 300 K", "program": "The DFT code and BoltzTraP2 26.3.1"}, "notes": ["A carrier's mass is the harmonic mean over directions.", "The distance to the next band is the least at one k-point, among the states within 0.1 eV of the edge.", "The moments are held in their order, which a real crystal may have lost at 300 K. Another order, even of nearly the same energy, can halve or double a heavy mass.", "Values are capped at 50 mₑ. A heavier mass is only rough, and the interpolation's noise can make it far too light.", "These masses can depend strongly on the U, and with the same U two codes differed by a quarter in one of our tests. Real carriers in such a crystal may hop as small polarons, which are left out.", "The remaining notes are on the crystal's structure and ground state.", "In our tests on five chlorides and bromides, the gap in r²SCAN with a U was up to 1.5 eV too narrow.", "r²SCAN+U+rVV10 can choose the wrong magnetic order, or give one to a crystal that really has none."], "caution": "Some of these results are doubtful; see the notes after them.", "values": {"electron_mass_mₑ": 0.55, "electron_masses_by_direction_mₑ": {"at 7° from the normal to the ab plane": 0.5, "along b": 0.51, "at 7° from a": 0.67}, "electron_density_of_states_mass_mₑ": 0.52, "effective_density_of_conduction_states_at_300_K_per_cm3": 9.5e+18, "distance_to_the_next_conduction_band_of_its_spin_eV": 0.34, "hole_mass_mₑ": 7.1, "hole_masses_by_direction_mₑ": {"at 3° from c": 2.7, "at 3° from the normal to the bc plane": 29, "along b": "over 50"}, "hole_density_of_states_mass_mₑ": 8.3, "effective_density_of_valence_states_at_300_K_per_cm3": 6e+20, "distance_to_the_next_valence_band_of_its_spin_eV": 0.0}, "structure": {"cell": {"a": 8.501, "b": 11.373, "c": 9.056, "beta": 112.07}, "sites": [["K", "4e", 0, 0.3467, 0.25], ["Zn", "4e", 0, 0.6856, 0.25], ["Mn", "4a", 0, 0, 0], ["Cl", "4e", 0, 0.0771, 0.25], ["Cl", "8f", 0.1182, 0.2043, 0.6118], ["Cl", "8f", 0.1871, 0.4296, 0.9428]], "relaxed_in": "r²SCAN+U+rVV10 (U = 1.7 eV on Mn)", "starting_structure": "a calculated one from the Alexandria database"}, "ground_state": {"method": "r²SCAN+U+rVV10", "program": "dft", "energy_above_hull_meV_per_atom": 9, "magnetic_order": "antiferromagnetic"}, "notes_on_the_results": {"notes": ["Holes: 2.67 mₑ at 3° from c, 28.6 at 3° from the normal to the bc plane and 73 along b, with a harmonic mean of 7.08. Their density-of-states mass, with all bands and valleys, is 8.27 mₑ. At the edge's own wavevector, the next band of its spin lies 0.03 eV lower. Among the states within 0.1 eV of the edge, that vertical distance falls to zero.", "The magnetic cell is twice as large as the crystal's primitive cell. That folds the bands, so the next band can be the same one, brought from another wavevector."], "on_the_method": {"known_error": "We have no test on magnets or on bands as narrow as its holes', whose masses depend strongly on the functional and the U, and whose real carriers often hop as small polarons."}}, "run_times": {"this_property": ["r²SCAN+U+rVV10 single point with band energies, 7 runs (32 atoms, 48 k-points, spin-polarised): from 73 s (bands at 26 k-points) to 5.6 min (bands at 181 k-points) on 16 vCPUs (Intel Xeon), summing to 24 min.", "BoltzTraP2, band interpolation and Boltzmann transport (32 atoms, 14 bands, 313 irreducible k-points): 5 s on 4 vCPUs (AMD EPYC).", "Together these used 6.5 vCPU-hours."]}}